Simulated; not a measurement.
{"formula": "TmCo2Ge2", "space_group": "I4/mmm", "property": "electric field gradients and quadrupole couplings", "method": {"name": "r²SCAN", "program": "our DFT code", "known_error": "In our tests on 74 crystals, none a known magnet or with a U, 83 quadrupole couplings lay typically 10% from the measured ones, but small ones can be far off, and in four salts with nearly degenerate d orbitals Fe's Mössbauer splittings were mostly 1.6 to 3 times too large."}, "notes": ["The gradients are for atoms at rest. Vzz is the tensor's principal value of largest size. A coupling is the size of eQVzz/h, for the isotope's tabulated quadrupole moment Q (Stone, IAEA, INDC(NDS)-0833, 2021).", "The gradients are those of the magnetic state, whose order, uneven filling of the orbitals or slight distortion can give a site a gradient or an asymmetry that the structure's symmetry forbids. Where it makes a site's atoms differ, the largest is given. An NQR line leaves out the hyperfine field of that order, which would split it.", "In our tests on five metals of lanthanides with 4f in the core, each relaxed in both codes, our DFT code's and VASP's gradients at atoms other than the lanthanide and Pt differed by up to a quarter, and small ones and their asymmetries by more.", "Any hyperfine field from the 4f moments of Tm is left out.", "The remaining notes are on the crystal's structure and ground state.", "Tm is calculated as trivalent, with its 4f electrons held in the core, so their moment and levels are left out. Its PAW file is pslibrary's, regenerated with an added f projector that was set by agreement with VASP."], "caution": "Some of these results are doubtful; see the notes after them.", "values": {"sites": {"Tm": {"Vzz_1e21_V_per_m2": null}, "Co": {"Vzz_1e21_V_per_m2": -3.14, "asymmetry": 0.0, "Vzz_axis": "along c", "isotope": "59Co", "quadrupole_coupling_size_MHz": 31.9, "highest_NQR_line_MHz": 6.84}, "Ge": {"Vzz_1e21_V_per_m2": 6.34, "asymmetry": 0.0, "isotope": "73Ge", "quadrupole_coupling_size_MHz": 30.0, "highest_NQR_line_MHz": 5.01}}}, "structure": {"cell": {"a": 3.911, "c": 10.004}, "sites": [["Tm", "2a", 0, 0, 0], ["Co", "4d", 0, 0.5, 0.25], ["Ge", "4e", 0, 0, 0.374]], "relaxed_in": "r²SCAN", "starting_structure": "a calculated one from the Materials Project"}, "ground_state": {"method": "r²SCAN", "program": "our DFT code", "energy_above_hull_meV_per_atom": 0, "magnetic_order_without_4f_moments": "antiferromagnetic"}, "notes_on_the_results": {"notes": ["In 10²¹ V/m², Vzz comes out as −4.91 (asymmetry 0.00) at Tm. That isn't given as a value, since the 4f electrons are frozen as a round shell, which leaves out their own gradient.", "By Löwdin's projections, Co's d orbitals hold 7.95 electrons, and dxy + dx²−y² − (dxz + dyz)/2 − dz² is −0.14, with z along the axis of Vzz. These counts move charge from anions to cations, so they compare only between sites with like neighbours, and to about 0.03 electron. A positive imbalance makes Vzz more positive, but uneven p orbitals, which aren't counted, often outweigh it.", "At Ge, a coarser mesh of k-points may change the gradient by up to a quarter, or by 0.04 × 10²¹ V/m² where it is small.", "The remaining notes are on the crystal's structure and ground state.", "DFT often gives a metal weak moments, outside its 4f shells, that the real one lacks, so this one's may not be real."]}, "run_times": {"this_property": ["Our DFT code, r²SCAN single point with electric field gradients, 2 runs (10 atoms, spin-polarised): 63 s (1,280 k-points) and 1.8 min (2,560 k-points) on 16 vCPUs (AMD EPYC).", "Our DFT code, r²SCAN single point (10 atoms, 600 k-points, spin-polarised): 40 s on 16 vCPUs (AMD EPYC).", "Together these used 55 vCPU-minutes."]}}